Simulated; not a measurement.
{"formula": "LaPd2Ge2", "space_group": "P4/nmm", "property": "relaxed structure and formation energy", "method": {"name": "r²SCAN", "program": "dft", "known_error": "On alloys and other crystals with few anions or none in our tests, it missed measured formation enthalpies by 0.05 eV per atom and volumes by 1.5% on average. Its competing phases and elements may have used any of our builds. Put on one zero, their energies agreed within 0.13 meV per atom in nine of ten, but about one magnetic run in fifty ended in another state."}, "notes": ["A learned potential took the relaxation's first steps, and DFT finished it. No distortion of lower symmetry was looked for, except any that an order of spins or orbitals brings, so the crystal may be unstable against one.", "The hull is built from a list of measured and predicted phases of these elements, in the same method. Most of those were relaxed by a learned potential and then loosely by DFT, which in a few left the potential's cell as it was.", "In our tests the cohesive energies of 22 transition metals missed by 0.4 eV per atom on average, and a compound carries its elements' errors in proportion.", "The states at the Fermi level are averaged over about 0.1 eV.", "A label such as Pd1 counts that element's sites, in the structure's order.", "The formation energy is relative to double hcp La, fcc Pd (ferromagnetic in r²SCAN, unlike the real metal; the moments lower that metal by about 10 meV per Pd atom) and diamond Ge."], "values": {"formation_energy_eV_per_atom": -0.882, "energy_above_hull_meV_per_atom": 0, "cohesive_energy_eV_per_atom": 4.86, "band_gap_eV": 0.0, "states_at_fermi_level_per_eV_per_atom": 0.54, "unenhanced_sommerfeld_coefficient_mJ_per_K2_per_mol_of_atoms": 1.28, "density_g_per_cm3": 8.47, "volume_Å3_per_atom": 19.48, "magnetic_order": "none", "dimensions_of_bonding": 3, "is_polar": false, "nearest_neighbours_Å": {"Pd–Ge": 2.5, "La–Ge": 3.31}, "neighbours": {"La": "8 Ge (4 at 3.31 and 4 at 3.36 Å) and 8 Pd (4 at 3.35 and 4 at 3.37 Å) [1 more Ge at 3.83 Å]", "Pd1": "4 Ge at 2.55 Å, 4 Pd at 3.11 Å and 4 La at 3.37 Å", "Pd2": "5 Ge (1 at 2.50 and 4 at 2.53 Å) and 4 La at 3.35 Å", "Ge1": "4 Pd at 2.53 Å, 4 Ge at 3.11 Å and 4 La at 3.31 Å", "Ge2": "5 Pd (1 at 2.50 and 4 at 2.55 Å) and 4 La at 3.36 Å [1 more La at 3.83 Å]"}, "lowest_mixture_of_other_formulas": [{"formula": "LaPd3Ge2", "space_group": "C2/m", "share_of_atoms": 0.4, "formation_energy_eV_per_atom": -0.835, "structure_is_from": "Alexandria"}, {"formula": "La2Pd3Ge5", "space_group": "Ibam", "share_of_atoms": 0.333, "formation_energy_eV_per_atom": -0.821, "structure_is_by_analogy": true}, {"formula": "La2Pd3Ge3", "space_group": "Pmmn", "share_of_atoms": 0.267, "formation_energy_eV_per_atom": -0.944, "structure_is_by_analogy": true}], "energy_above_that_mixture_meV_per_atom": -23}, "measured": ["Measured on LaPd2Ge2 (I4/mmm): Sommerfeld coefficient 1.65 mJ/(K² mol of atoms) (below 5 K, by relaxation calorimetry, on a polycrystal).", "Measured on LaPd2Ge2 (I4/mmm): band gap 0 eV (a metal, no gap)."], "structure": {"origin_choice": 2, "cell": {"a": 4.405, "c": 10.043}, "sites": [["La", "2c", 0.25, 0.25, 0.2538], ["Pd", "2a", 0.75, 0.25, 0], ["Pd", "2c", 0.25, 0.25, 0.6243], ["Ge", "2b", 0.75, 0.25, 0.5], ["Ge", "2c", 0.25, 0.25, 0.8727]], "relaxed_in": "r²SCAN", "before_relaxation": {"source": "a calculated one from the Alexandria database", "space_group": "P4/nmm", "origin_choice": 2, "cell": {"a": 4.416, "c": 10.16}, "sites": [["La", "2c", 0.25, 0.25, 0.2533], ["Pd", "2a", 0.75, 0.25, 0], ["Pd", "2c", 0.25, 0.25, 0.6271], ["Ge", "2b", 0.75, 0.25, 0.5], ["Ge", "2c", 0.25, 0.25, 0.8728]]}}, "notes_on_the_results": {"notes": ["Another structure of this formula, one from the Materials Project in space group I4/mmm, lies 4 meV per atom below the crystal, which counts as a tie, and has nearly the same volume.", "The relaxed crystal is itself among the listed phases, one built by analogy with a form of LaPt₂Ge₂.", "No lower state came from starting with parallel or opposed spins."]}, "run_times": {"relaxation_and_ground_state": ["The learned potential PET-MAD, first guess at the structure, which DFT may not use (10 atoms): 14 s on 4 vCPUs (Intel Xeon).", "r²SCAN single point, 9 runs (10 atoms): from 9 s (196 k-points, light settings) to 21 s (192 k-points, spin-polarised, light settings) on 4 vCPUs (AMD EPYC), summing to 2.1 min.", "r²SCAN single point, 3 runs (20 atoms, spin-polarised, light settings): from 13 s (98 k-points) to 23 s (96 k-points) on 16 vCPUs (AMD EPYC), summing to 53 s.", "r²SCAN relaxation (10 atoms, 196 k-points, 5 steps): 22 s on 4 vCPUs (AMD EPYC).", "r²SCAN single point with band energies (10 atoms, 256 k-points, bands at 115 k-points): 9 s on 16 vCPUs (AMD EPYC).", "Together these used 27 vCPU-minutes."]}}